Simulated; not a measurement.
{"formula": "Na6Zn(SO4)4·2H2O", "space_group": "P-1", "property": "band gap under pressure", "method": {"name": "r²SCAN, from cells of slightly less and more volume with the shape and atoms relaxed, at 0 K", "program": "dft", "known_error": "In our tests of r²SCAN on nine mostly stiff crystals without moments, the gap's dE/d ln V was on average 1.0 eV from the measured one and its dE/dP 7 meV per GPa, though a soft crystal's error per GPa can be many times that."}, "notes": ["The remaining notes are on the crystal's structure and ground state.", "The gap in r²SCAN is typically 20 to 30% too narrow, by our tests."], "structure": {"cell": {"a": 6.033, "b": 6.759, "c": 10.076, "alpha": 109.38, "beta": 92.99, "gamma": 104.84}, "sites": [["Na", "2i", 0.0468, 0.4569, 0.6697], ["Na", "2i", 0.389, 0.1997, 0.4617], ["Na", "2i", 0.4424, 0.8128, 0.1044], ["Zn", "1a", 0, 0, 0], ["H", "2i", 0.0118, 0.2485, 0.8672], ["H", "2i", 0.0806, 0.3894, 0.0339], ["S", "2i", 0.123, 0.9415, 0.6746], ["S", "2i", 0.4445, 0.4058, 0.1996], ["O", "2i", 0.0152, 0.2773, 0.4236], ["O", "2i", 0.0141, 0.9017, 0.316], ["O", "2i", 0.0361, 0.734, 0.0388], ["O", "2i", 0.1744, 0.9307, 0.8189], ["O", "2i", 0.2655, 0.5211, 0.1967], ["O", "2i", 0.335, 0.1642, 0.1228], ["O", "2i", 0.348, 0.0146, 0.6279], ["O", "2i", 0.365, 0.5172, 0.8735], ["O", "2i", 0.4635, 0.5531, 0.6522]], "relaxed_in": "r²SCAN", "starting_structure": "a calculated one from the Materials Project"}, "values": {"gap_slope_with_pressure_meV_per_GPa": 111, "gap_slope_with_log_volume_eV": -4.72, "least_direct_gap_slope_with_log_volume_eV": -4.69, "hydrostatic_bulk_modulus_GPa": 42.5}, "ground_state": {"method": "r²SCAN", "program": "dft", "energy_above_hull_meV_per_atom": 0, "band_gap_eV": 5.83, "magnetic_order": "none"}, "notes_on_the_results": {"notes": ["With 2% less and more volume (steps of 0.02 in ln V), and the shape and atoms relaxed, the pressure changes by +0.90 and −0.80 GPa, which is a bulk modulus of 42.5 GPa. Each 1% of volume changes a by 0.42%, b by 0.43% and c by 0.22%, and the angles too.", "The r²SCAN gap changes by +96 meV when squeezed and by −93 meV when stretched, so dE/d ln V is −4.72 eV and dE/dP is 111.0 meV per GPa.", "The least direct gap changes by +96 meV when squeezed and by −92 meV when stretched, so its dE/d ln V is −4.69 eV and its dE/dP is 110.4 meV per GPa."]}, "run_times": {"this_property": ["r²SCAN relaxation in a fixed cell, 11 runs (33 atoms, 120 k-points): from 24 s (2 steps) to 64 s (7 steps) on 16 vCPUs (AMD EPYC), summing to 8.3 min.", "r²SCAN single point with band energies, 3 runs (33 atoms, 24 k-points, bands at 78 k-points): 15 to 19 s each on 16 vCPUs (AMD EPYC), summing to 51 s.", "Together these used 2.4 vCPU-hours."]}}